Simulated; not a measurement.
{"formula": "MgMn3F8", "space_group": "Pm-3m", "property": "magnetic ground state among collinear orders", "method": {"name": "r²SCAN+U (U = 1.7 eV on Mn)", "program": "dft", "known_error": "On oxides and halides with a U in our tests, it told rightly whether a magnet has a net moment or is an antiferromagnet in 158 of 184, missed measured ordered moments by 0.3 μB on average, and gave an order to 10 of 11 that really have none. Its competing phases and elements may have used any of our builds. Put on one zero, their energies agreed within 0.13 meV per atom in nine of ten, but about one magnetic run in fifty ended in another state."}, "notes": ["The moments are spins alone, and a site's is that within a sphere whose radius is about 0.4 of its atom's shortest bond.", "In our tests on five chlorides and bromides, the gap in r²SCAN with a U was up to 1.5 eV too narrow. We have tested no fluoride, whose gap may be several eV too narrow."], "caution": "Some of these results are doubtful; see the notes after them.", "values": {"magnetic_order": "antiferromagnetic", "kind_of_order_is_decided_in_this_method": false, "net_moment_μB_per_formula_unit": 0.0, "site_moments_μB": {"Mn": [4.39, -4.39]}, "list_of_orders": [{"order": "the ground state's order (spins opposed in 2/3 of the Mn–Mn pairs at 3.62 Å and 1/3 at 5.12 Å)", "energy_meV_per_magnetic_atom": -3.2}, {"order": "spins opposed in half of the Mn–Mn pairs at 3.62 Å and all at 5.12 Å", "energy_meV_per_magnetic_atom": -3.2}, {"order": "spins opposed in 2/3 of the Mn–Mn pairs at 3.62 Å and none at 5.12 Å", "energy_meV_per_magnetic_atom": -2.8}, {"order": "spins opposed in 1/3 of the Mn–Mn pairs at 3.62 Å and 1/3 at 5.12 Å", "energy_meV_per_magnetic_atom": -1.7}, {"order": "parallel spins", "energy_meV_per_magnetic_atom": 0}]}, "structure": {"cell": {"a": 5.117}, "sites": [["Mg", "1a", 0, 0, 0], ["Mn", "3c", 0, 0.5, 0.5], ["F", "8g", 0.2451, 0.2451, 0.2451]], "relaxed_in": "r²SCAN+U (U = 1.7 eV on Mn)", "starting_structure": "a calculated one from the Alexandria database"}, "ground_state": {"method": "r²SCAN+U", "program": "dft", "energy_above_hull_meV_per_atom": 68}, "notes_on_the_results": {"notes": ["By their coarse meshes of k-points, the list's energies can be several meV off.", "The magnetic order is undecided, since the lowest states are too close to rank with confidence. One of them has a net moment of 5.0 μB per formula unit, and the values are for another. Spins are opposed in 2/3 of the Mn–Mn pairs at 3.62 Å and in 1/3 at 5.12 Å.", "This is the lowest state found from five collinear starts. The list's distances and energies, per Mn, are from rougher runs with fewer k-points, on the structure relaxed from parallel spins. With the full k-points, and relaxed only where that promised a gain, this state lies 3.3 meV per Mn below parallel spins. Relaxing this order promised next to no gain, so its structure is the one to which the parallel start relaxed. The gap depends on the order: in r²SCAN+U and on the same k-points, another state, with a net moment of 5.0 μB per formula unit, has a gap that is 0.19 eV narrower."]}}